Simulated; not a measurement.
{"formula": "Pt2AuZn6", "space_group": "C2/m", "property": "plasma frequency and Fermi velocity", "method": {"name": "r²SCAN", "program": "The DFT code and BoltzTraP2 26.3.1", "known_error": "In our tests on 28 metals, its plasma frequencies missed the measured ones by 13% in the median and were mostly too high, most of all in the magnets Fe and FeSn, at 1.7 and 2.6 times the measured."}, "notes": ["BoltzTraP2 interpolated the bands from 1214 irreducible k-points. The sums over the Fermi surface are at 300 K, without spin–orbit coupling. The plasma frequency is Drude's, unscreened. All electrons are taken to have one mean free path λ, which isn't calculated. Correlations that make electrons heavier are left out."], "structure": {"cell": {"a": 8.542, "b": 3.857, "c": 8.238, "beta": 107.09}, "sites": [["Pt", "4i", 0.3228, 0, 0.7615], ["Au", "2a", 0, 0, 0], ["Zn", "4i", 0.0032, 0, 0.3327], ["Zn", "4i", 0.3351, 0, 0.1117], ["Zn", "4i", 0.3347, 0, 0.4418]], "relaxed_in": "r²SCAN", "starting_structure": "a calculated one from the Alexandria database"}, "values": {"plasma_frequency_eV": 6.49, "rms_fermi_velocity_1e5_m_per_s": 9.84, "resistivity_times_mean_free_path_1e-16_ohm_m2": 12.2, "lowest_plasma_frequency_eV": 5.92, "highest_plasma_frequency_eV": 7.48, "resistivity_times_mean_free_path_along_best_axis_1e-16_ohm_m2": 9.3, "resistivity_times_mean_free_path_along_worst_axis_1e-16_ohm_m2": 14.6}, "ground_state": {"method": "r²SCAN", "program": "dft", "energy_above_hull_meV_per_atom": 49, "magnetic_order": "none"}, "notes_on_the_results": {"notes": ["The plasma frequency is 7.48 eV at 14° from [10−1], 5.94 at 17° from [101] and 5.92 along b, with a root mean square of 6.49. On their own k-mesh, these sums have 0.24 states per eV and atom at the Fermi level.", "The resistivity times λ is 9.30 × 10⁻¹⁶ Ω m² at 20° from a, 14.2 at 20° from the normal to the ab plane and 14.6 along b, with a harmonic mean of 12.2."]}, "run_times": {"this_property": ["r²SCAN single point with band energies, 5 runs (9 atoms, 320 k-points): from 8 s (bands at 320 k-points) to 28 s (bands at 1,214 k-points) on 16 vCPUs, summing to 81 s.", "BoltzTraP2, band interpolation and Boltzmann transport, 3 runs (9 atoms, 6 bands): from 13 s (432 irreducible k-points) to 17 s (1,214 irreducible k-points) on 4 vCPUs (Intel Xeon), summing to 45 s.", "Together these used 25 vCPU-minutes."]}}